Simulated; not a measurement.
{"formula": "CaAu3Ge", "space_group": "P4/nmm", "property": "electric field gradients and quadrupole couplings", "method": {"name": "r²SCAN", "program": "dft", "known_error": "These runs use's own PAW data, which differ from the ground state's."}, "notes": ["The gradients are for atoms at rest. Vzz is the tensor's principal value of largest size. A coupling is the size of eQVzz/h, for the isotope's tabulated quadrupole moment Q (Stone, IAEA, INDC(NDS)-0833, 2021). A site's number counts its element's sites in the structure's order.", "Spin–orbit coupling is left out, which can move the gradients at and beside Au. In our tests it moved some heavy elements' by next to nothing, and Bi's in Bi₂Se₃ by over half."], "caution": "Some of these results are doubtful; see the notes after them.", "structure": {"origin_choice": 2, "cell": {"a": 6.056, "c": 5.715}, "sites": [["Ca", "2a", 0.75, 0.25, 0], ["Au", "2c", 0.25, 0.25, 0.1725], ["Au", "4e", 0, 0, 0.5], ["Ge", "2c", 0.25, 0.25, 0.7466]], "relaxed_in": "r²SCAN", "starting_structure": "a calculated one, made by putting other elements into a structure from the Materials Project or the Crystallography Open Database and relaxing it with the learned potential PET-OMat"}, "values": {"sites": {"Ca": {"Vzz_1e21_V_per_m2": 0.95, "asymmetry": 0.0, "isotope": "43Ca", "quadrupole_coupling_size_MHz": 0.936, "highest_NQR_line_MHz": 0.2}, "Au1": {"Vzz_1e21_V_per_m2": -18.7, "asymmetry": 0.0, "Vzz_axis": "along c (towards a neighbouring Ge)", "isotope": "197Au", "quadrupole_coupling_size_MHz": 247, "highest_NQR_line_MHz": 124}, "Au2": {"Vzz_1e21_V_per_m2": -16.2, "asymmetry": 0.36, "Vzz_axis": "towards a neighbouring Ge", "isotope": "197Au", "quadrupole_coupling_size_MHz": 215, "highest_NQR_line_MHz": 110}, "Ge": {"Vzz_1e21_V_per_m2": 1.58, "asymmetry": 0.0, "isotope": "73Ge", "quadrupole_coupling_size_MHz": 7.47, "highest_NQR_line_MHz": 1.25}}}, "ground_state": {"method": "r²SCAN", "program": "dft", "energy_above_hull_meV_per_atom": 26, "magnetic_order": "none"}, "notes_on_the_results": {"notes": ["By Löwdin's projections in the DFT code, Au1's d orbitals hold 9.68 electrons, and dxy + dx²−y² − (dxz + dyz)/2 − dz² is +0.08, with z along the axis of Vzz; Au2's d orbitals hold 9.69 electrons, and dxy + dx²−y² − (dxz + dyz)/2 − dz² is +0.12, with z along the axis of Vzz. These counts move charge from anions to cations, so they compare only between sites with like neighbours, and to about 0.03 electron. A positive imbalance makes Vzz more positive, but uneven p orbitals, which aren't counted, often outweigh it.", "The gradient at Au1 and Au2 is less sure than the known error says. Those of linear gold(I) were 11 to 38% too small, and those of square-planar gold(III) up to 1.9 mm/s off, most of all where the measured one is near zero.", "At Ca and Ge, a coarser mesh of k-points may change the gradient by up to a quarter, or by 0.04 × 10²¹ V/m² where it is small.", "The remaining notes are on the crystal's structure and ground state.", "Learned potentials relaxed some other structures of this formula and put them higher, and DFT didn't calculate them, so one may still be lower."]}, "run_times": {"this_property": ["r²SCAN single point with electric field gradients (10 atoms, 1,936 k-points): 64 s on 4 vCPUs (Intel Xeon).", "r²SCAN single point with electric field gradients on a coarser k-mesh as a check (10 atoms, 896 k-points): 1.7 min on 4 vCPUs (Intel Xeon).", "r²SCAN single point (10 atoms, 384 k-points): 32 s on 4 vCPUs (AMD EPYC).", "Together these used 13 vCPU-minutes."]}}